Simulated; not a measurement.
{"formula": "K2SiO3", "space_group": "P2_1/c", "property": "electric field gradients and quadrupole couplings", "method": {"name": "r²SCAN", "program": "dft", "known_error": "In our tests on 74 crystals, 83 quadrupole couplings of various elements lay typically 10% from the measured ones, and within 25% four times in five, though small ones can be far off."}, "notes": ["The gradients are for atoms at rest. Vzz is the tensor's principal value of largest size. A coupling is the size of eQVzz/h, for the isotope's tabulated quadrupole moment Q (Stone, IAEA, INDC(NDS)-0833, 2021). A site's number counts its element's sites in the structure's order.", "The remaining notes are on the crystal's structure and ground state.", "The gap in r²SCAN is typically 20 to 30% too narrow, by our tests."], "caution": "Some of these results are doubtful; see the notes after them.", "values": {"sites": {"K1": {"Vzz_1e21_V_per_m2": -2.28, "asymmetry": 0.45, "Vzz_axis": "at 56° to its shortest bond (to O)", "isotope": "39K", "quadrupole_coupling_size_MHz": 3.32, "highest_NQR_line_MHz": 1.72}, "K2": {"Vzz_1e21_V_per_m2": -2.03, "asymmetry": 0.99, "isotope": "39K", "quadrupole_coupling_size_MHz": 2.95, "highest_NQR_line_MHz": 1.7}, "K3": {"Vzz_1e21_V_per_m2": -3.65, "asymmetry": 0.43, "Vzz_axis": "at 24° to its shortest bond (to O)", "isotope": "39K", "quadrupole_coupling_size_MHz": 5.32, "highest_NQR_line_MHz": 2.74}, "K4": {"Vzz_1e21_V_per_m2": 2.32, "asymmetry": 0.91, "Vzz_axis": "at 82° to its shortest bond (to O)", "isotope": "39K", "quadrupole_coupling_size_MHz": 3.38, "highest_NQR_line_MHz": 1.91}, "K5": {"Vzz_1e21_V_per_m2": 1.79, "asymmetry": 0.67, "Vzz_axis": "at 80° to its shortest bond (to O)", "isotope": "39K", "quadrupole_coupling_size_MHz": 2.62, "highest_NQR_line_MHz": 1.4}, "K6": {"Vzz_1e21_V_per_m2": -3.31, "asymmetry": 0.51, "Vzz_axis": "towards a neighbouring O", "isotope": "39K", "quadrupole_coupling_size_MHz": 4.83, "highest_NQR_line_MHz": 2.52}, "Si1": {"Vzz_1e21_V_per_m2": -4.55, "asymmetry": 0.83}, "Si2": {"Vzz_1e21_V_per_m2": -4.42, "asymmetry": 0.88}, "Si3": {"Vzz_1e21_V_per_m2": -4.47, "asymmetry": 0.85}, "O1": {"Vzz_1e21_V_per_m2": 3.36, "asymmetry": 0.15, "isotope": "17O", "quadrupole_coupling_size_MHz": 2.08, "highest_NQR_line_MHz": 0.621}, "O2": {"Vzz_1e21_V_per_m2": 4.36, "asymmetry": 0.11, "isotope": "17O", "quadrupole_coupling_size_MHz": 2.7, "highest_NQR_line_MHz": 0.808}, "O3": {"Vzz_1e21_V_per_m2": 7.17, "asymmetry": 0.51, "isotope": "17O", "quadrupole_coupling_size_MHz": 4.44, "highest_NQR_line_MHz": 1.27}, "O4": {"Vzz_1e21_V_per_m2": 3.8, "asymmetry": 0.07, "isotope": "17O", "quadrupole_coupling_size_MHz": 2.35, "highest_NQR_line_MHz": 0.705}, "O5": {"Vzz_1e21_V_per_m2": 4.4, "asymmetry": 0.13, "isotope": "17O", "quadrupole_coupling_size_MHz": 2.72, "highest_NQR_line_MHz": 0.814}, "O6": {"Vzz_1e21_V_per_m2": 4.13, "asymmetry": 0.03, "isotope": "17O", "quadrupole_coupling_size_MHz": 2.55, "highest_NQR_line_MHz": 0.766}, "O7": {"Vzz_1e21_V_per_m2": 7.58, "asymmetry": 0.48, "isotope": "17O", "quadrupole_coupling_size_MHz": 4.69, "highest_NQR_line_MHz": 1.35}, "O8": {"Vzz_1e21_V_per_m2": 3.29, "asymmetry": 0.05, "isotope": "17O", "quadrupole_coupling_size_MHz": 2.04, "highest_NQR_line_MHz": 0.611}, "O9": {"Vzz_1e21_V_per_m2": 7.26, "asymmetry": 0.43, "isotope": "17O", "quadrupole_coupling_size_MHz": 4.49, "highest_NQR_line_MHz": 1.3}}}, "structure": {"cell": {"a": 6.264, "b": 12.772, "c": 15.737, "beta": 107.32}, "sites": [["K", "4e", 0.022, 0.1144, 0.4186], ["K", "4e", 0.1102, 0.1177, 0.8604], ["K", "4e", 0.1147, 0.6978, 0.3007], ["K", "4e", 0.2723, 0.5846, 0.5284], ["K", "4e", 0.3442, 0.5048, 0.7795], ["K", "4e", 0.4232, 0.6428, 0.9978], ["Si", "4e", 0.1724, 0.1187, 0.6359], ["Si", "4e", 0.2728, 0.1515, 0.102], ["Si", "4e", 0.4688, 0.2461, 0.2863], ["O", "4e", 0.0628, 0.5848, 0.8519], ["O", "4e", 0.101, 0.063, 0.114], ["O", "4e", 0.1317, 0.235, 0.5837], ["O", "4e", 0.2771, 0.7312, 0.6573], ["O", "4e", 0.2851, 0.0399, 0.5824], ["O", "4e", 0.3066, 0.1958, 0.3373], ["O", "4e", 0.3501, 0.143, 0.7371], ["O", "4e", 0.3932, 0.1306, 0.0276], ["O", "4e", 0.47, 0.17, 0.1997]], "relaxed_in": "r²SCAN", "starting_structure": "a measured one from the Crystallography Open Database"}, "ground_state": {"method": "r²SCAN", "program": "dft", "energy_above_hull_meV_per_atom": 5, "magnetic_order": "none"}, "notes_on_the_results": {"notes": ["Where the asymmetry is near 1, Vzz's sign and axis say little.", "The remaining notes are on the crystal's structure and ground state.", "The crystal lies 5 meV per atom above another structure of this formula, one built by analogy with a form of K₂CoO₃, in space group Cmce."]}, "run_times": {"this_property": ["r²SCAN single point with electric field gradients (72 atoms, 45 k-points): 41 s on 16 vCPUs (AMD EPYC)."]}}